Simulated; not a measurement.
{"subject": "Diffusion of F along the coincidence interface of Ir(111) with two sheets of graphene", "series": ["Solutes and the host's own atoms diffusing along the coincidence interface of Ir(111) with two sheets of graphene, in which the moving element changes", "Diffusion of F along interfaces of Ir (fcc), in which the liner or cap changes"], "method": "Plane-wave PAW r²SCAN+rVV10, at a cutoff of 570 eV, with no spin–orbit coupling, zero-point energy, tunnelling or entropy. The periodic cell has 142 sites and one defect, 9.8 Å from its images. Its size is fixed, as are the atoms at its second interface, 14.4 Å away through the Ir and 6.8 Å on the other side. The sheets were kept from sliding as a whole. The perfect crystal's cell has 108 sites, and meshes that are about as dense. A learned potential proposed the defect's forms and the hops between them, some of several atoms at once, from 4.5 Å into the Ir, where heights are negative, to 1.0 Å beyond the interface. The guest wasn't tried on the sites of the C or inside that, where it may lie lower. An optimiser of ours then relaxed on r²SCAN+rVV10's forces the forms that might be lowest, and the forms and saddles of the lowest routes, aiming at 0.03 eV/Å, on 6 k-points and with a Gaussian smearing of 0.25 eV. Those runs had no spin. It passed by those of the host's hops that the potential, corrected by the case's DFT results, put about 0.3 eV or more under their route's top. Hops in which atoms pass from site to site in a ring round the cell were left out. Each relaxed hop was traced from end to end, in steps that move no atom by more than about 1 Å, so a short one may have no points but its ends and its top. No frequencies were calculated. Each energy is a single point on 36 k-points, with a search for lower electronic states, extrapolated from a smearing of 0.15 eV. There the program solves a few k-points and interpolates to the rest, and the search's trials take a coarser mesh. The other methods are such single points on r²SCAN+rVV10's deciding structures, on 36 k-points, scaled to their own volume of Ir: rev-vdW-DF2 (510 eV, lengths × 1.0068) and RPBE+D4 (510 eV, lengths × 0.9969). Lengths, charges and moments are r²SCAN+rVV10's. A route is a chain of hops that carries F on without end, at least partly along the named direction, and its migration barrier is its highest point over that defect's lowest form. A guest and its vacancy or extra atom travel together, within about half the cell's width, so routes on which they part are left out. Each activation energy counts from the lowest state in its own cell, so where the interface binds the mover it can have a higher one than the crystal and still carry more. An activation energy adds the cost of forming that defect from the lowest state of F in the same cell, with the host's atoms taken from or given to the perfect crystal.", "known_errors": "In random cases without a gap, a second search, twice as hard and on another potential, changed the easiest direction's value by 0.03 eV on average (2% of the mean value), and by over 0.1 eV in 4 of 32, and the other direction's by 0.02 eV on average (1% of the mean value), and by over 0.1 eV in 3 of 32. In tests, mostly of metals' grain boundaries, a new search in a cell of about twice the area changed the easiest direction's value by 0.15 eV on average (8% of the mean value), and by over 0.1 eV in 7 of 12, and the other direction's by 0.13 eV on average (6% of the mean value), and by over 0.1 eV in 3 of 11. One ordered boundary or interface at 0 K isn't a real one, which is more disordered and has many routes.", "lab_check": "This sort missed its lab check, of activation energies along wires' interfaces. Differences between liners or caps were off by 0.39 eV, or 128% of their measured size. Real liners and caps are often amorphous, and ours are crystals.", "clean_interface": {"method": "r²SCAN+rVV10", "surface_cells_of_wire_and_partner": [13, 16], "angle_between_their_shortest_lattice_vectors_deg": 13.9, "wire_strain_percent": 0, "partner_principal_strains_percent": [-0.5, -0.5], "wire_thickness_A": 14.4, "partner_thickness_A": 6.8, "wire_atoms_in_a_full_layer": 13, "wire_atoms_added_at_the_interface": 0, "wires_outer_layers": [{"atoms": 13, "spacing_from_the_partners_first_layer_A": 3.46}], "pairs_across_the_interface": {"Ir-C": {"shortest_A": 3.44}}, "work_of_separation_J_m2": 0.58, "work_of_parting_one_layer_within_the_wire_J_m2": 6.01, "found_by": "learned potentials' searches over translations and the number of the wire's atoms, with the lowest forms relaxed in r²SCAN+rVV10. The orientation and termination were chosen, and the interface was kept sharp."}, "in_the_perfect_crystal": [{"defect": "F on a site", "searched": {"PET-MAD": {"starts": 5, "forms": 1}, "r²SCAN+rVV10": {"forms": 1}}, "forms": [{"form": "A", "F": {"neighbours_A": {"Ir": [2.37, 2.38, 2.39]}, "next_atom_beyond_those_A": 2.75, "Voronoi_volume_A3": 14.1, "from_the_nearest_Ir_site_A": 0.48, "Bader_charge_e": -0.66}, "over_the_lowest_form_eV": {"r²SCAN+rVV10": 0.0}}], "lowest_form_over_the_lowest_state_of_F_here_eV": {"r²SCAN+rVV10": 0.0, "rev-vdW-DF2": 0.0, "RPBE+D4": 0.0}}, {"defect": "F in place of Ir, with one Ir vacancy", "searched": {"PET-MAD": {"starts": 26, "forms": 9, "paths": 187}, "r²SCAN+rVV10": {"forms": 1, "paths": 3, "further_tops_looked_at": 2}}, "forms": [{"form": "A", "F": {"neighbours_A": {"Ir": [2.09, 2.09]}, "next_atom_beyond_those_A": 2.7, "Voronoi_volume_A3": 17.0, "from_the_nearest_Ir_site_A": 1.41, "Bader_charge_e": -0.64}, "emptiest_Ir_site_before_it_was_emptied": {"neighbours_A": {"Ir": [2.71, 2.71, 2.71, 2.71, 2.71, 2.71, 2.71, 2.71, 2.71, 2.71, 2.71, 2.71]}, "next_atom_beyond_those_A": 3.83, "Voronoi_volume_A3": 14.1}, "nearest_atom_to_that_site_now_A": 1.42, "F_to_that_A": 1.42, "over_the_lowest_form_eV": {"r²SCAN+rVV10": 0.0}}], "lowest_form_over_the_lowest_state_of_F_here_eV": {"r²SCAN+rVV10": 0.5, "rev-vdW-DF2": 0.6, "RPBE+D4": 1.35}, "main_hops": [{"hop": 1, "between_forms": ["A", "A"], "atoms_that_move_A": [["Ir", 2.76], ["F", 1.47]], "F_at_the_top": {"neighbours_A": {"Ir": [2.03]}, "next_atom_beyond_those_A": 2.55, "Voronoi_volume_A3": 13.2, "Bader_charge_e": -0.67}, "top_over_its_two_ends_eV": {"r²SCAN+rVV10": [2.64, 2.64]}, "top_over_the_lowest_form_eV": {"r²SCAN+rVV10": 2.64}}], "lowest_route_in_any_direction": {"hops_in_a_repeat": 4, "repeat_A": 2.72, "highest_hop": 1, "migration_barrier_eV": {"r²SCAN+rVV10": 2.64, "rev-vdW-DF2": 2.44, "RPBE+D4": 2.49}}}, {"defect": "F as an interstitial", "searched": {"PET-MAD": {"starts": 23, "forms": 2, "paths": 10}, "r²SCAN+rVV10": {"forms": 1, "paths": 3, "further_tops_looked_at": 1}}, "forms": [{"form": "A", "F": {"neighbours_A": {"Ir": [2.0, 2.0, 2.0, 2.0]}, "next_atom_beyond_those_A": 3.16, "Voronoi_volume_A3": 11.2, "Bader_charge_e": -0.66}, "over_the_lowest_form_eV": {"r²SCAN+rVV10": 0.0}}], "lowest_form_over_the_lowest_state_of_F_here_eV": {"r²SCAN+rVV10": 2.34, "rev-vdW-DF2": 2.4, "RPBE+D4": 2.63}, "main_hops": [{"hop": 1, "between_forms": ["A", "A"], "atoms_that_move_A": [["F", 1.92]], "F_at_the_top": {"neighbours_A": {"Ir": [1.98, 1.98, 2.2, 2.21, 2.44, 2.44]}, "next_atom_beyond_those_A": 2.89, "Voronoi_volume_A3": 10.2, "Bader_charge_e": -0.69}, "top_over_its_two_ends_eV": {"r²SCAN+rVV10": [1.58, 1.58]}, "top_over_the_lowest_form_eV": {"r²SCAN+rVV10": 1.58}}], "lowest_route_in_any_direction": {"hops_in_a_repeat": 2, "repeat_A": 2.72, "highest_hop": 1, "migration_barrier_eV": {"r²SCAN+rVV10": 1.58, "rev-vdW-DF2": 1.28, "RPBE+D4": 1.29}}}], "at_the_interface": [{"defect": "F on a site", "searched": {"PET-MAD": {"starts": 26, "forms": 10}, "r²SCAN+rVV10": {"forms": 4}}, "forms": [{"form": "A", "F": {"height_A": -0.6, "neighbours_A": {"Ir": [2.09, 2.09]}, "next_atom_beyond_those_A": 2.6, "Voronoi_volume_A3": 18.6, "from_the_nearest_Ir_site_A": 1.83, "Bader_charge_e": -0.64}, "over_the_lowest_form_eV": {"r²SCAN+rVV10": 0.0}}], "lowest_form_over_the_lowest_state_of_F_here_eV": {"r²SCAN+rVV10": 0.81, "rev-vdW-DF2": 0.75, "RPBE+D4": 1.09}}, {"defect": "F in place of Ir, with one Ir vacancy", "not_calculated": "The learned potential put this defect's forms, and any routes that it found, over 1 eV above another's."}, {"defect": "F as an interstitial", "searched": {"PET-MAD": {"starts": 103, "forms": 16, "paths": 77}, "r²SCAN+rVV10": {"forms": 6, "paths": 5, "further_tops_looked_at": 19}}, "forms": [{"form": "A", "F": {"height_A": -0.28, "neighbours_A": {"Ir": [2.2, 2.2, 2.27], "C": [2.5, 2.54, 2.59, 2.67, 2.73, 2.77]}, "next_atom_beyond_those_A": 3.31, "Voronoi_volume_A3": 14.8, "Bader_charge_e": -0.65}, "over_the_lowest_form_eV": {"r²SCAN+rVV10": 0.0}}, {"form": "B", "F": {"height_A": -0.28, "neighbours_A": {"Ir": [2.17, 2.24, 2.26], "C": [2.39, 2.49, 2.62]}, "next_atom_beyond_those_A": 2.79, "Voronoi_volume_A3": 15.0, "Bader_charge_e": -0.65}, "over_the_lowest_form_eV": {"r²SCAN+rVV10": 0.01}}, {"form": "C", "F": {"height_A": -0.28, "neighbours_A": {"Ir": [2.2, 2.22, 2.24], "C": [2.39, 2.41]}, "next_atom_beyond_those_A": 2.78, "Voronoi_volume_A3": 15.1, "Bader_charge_e": -0.65}, "over_the_lowest_form_eV": {"r²SCAN+rVV10": 0.04}}, {"form": "D", "F": {"height_A": -0.28, "neighbours_A": {"Ir": [2.19, 2.2, 2.28], "C": [2.34, 2.52, 2.61]}, "next_atom_beyond_those_A": 2.89, "Voronoi_volume_A3": 15.1, "Bader_charge_e": -0.65}, "over_the_lowest_form_eV": {"r²SCAN+rVV10": 0.08}}], "lowest_form_over_the_lowest_state_of_F_here_eV": {"r²SCAN+rVV10": 0.0, "rev-vdW-DF2": 0.0, "RPBE+D4": 0.0}, "main_hops": [{"hop": 1, "between_forms": ["B", "C"], "atoms_that_move_A": [["F", 2.64]], "F_at_the_top": {"height_A": -0.05, "neighbours_A": {"Ir": [1.93], "C": [2.2, 2.4, 2.55]}, "next_atom_beyond_those_A": 2.65, "Voronoi_volume_A3": 16.4, "Bader_charge_e": -0.64}, "top_over_its_two_ends_eV": {"r²SCAN+rVV10": [0.28, 0.25]}, "top_over_the_lowest_form_eV": {"r²SCAN+rVV10": 0.29}}, {"hop": 2, "between_forms": ["D", "A"], "atoms_that_move_A": [["F", 2.7]], "F_at_the_top": {"height_A": -0.03, "neighbours_A": {"Ir": [1.92]}, "next_atom_beyond_those_A": 2.33, "Voronoi_volume_A3": 16.4, "Bader_charge_e": -0.64}, "top_over_its_two_ends_eV": {"r²SCAN+rVV10": [0.22, 0.3]}, "top_over_the_lowest_form_eV": {"r²SCAN+rVV10": 0.3}}, {"hop": 3, "between_forms": ["D", "B"], "atoms_that_move_A": [["F", 2.71]], "F_at_the_top": {"height_A": -0.05, "neighbours_A": {"Ir": [1.94]}, "next_atom_beyond_those_A": 2.36, "Voronoi_volume_A3": 16.0, "Bader_charge_e": -0.64}, "top_over_its_two_ends_eV": {"r²SCAN+rVV10": [0.23, 0.29]}, "top_over_the_lowest_form_eV": {"r²SCAN+rVV10": 0.31}}, {"hop": 4, "between_forms": ["A", "B"], "atoms_that_move_A": [["F", 2.72]], "F_at_the_top": {"height_A": -0.05, "neighbours_A": {"Ir": [1.93], "C": [2.24, 2.29]}, "next_atom_beyond_those_A": 2.68, "Voronoi_volume_A3": 16.4, "Bader_charge_e": -0.64}, "top_over_its_two_ends_eV": {"r²SCAN+rVV10": [0.32, 0.31]}, "top_over_the_lowest_form_eV": {"r²SCAN+rVV10": 0.32}}], "lowest_route_along_[-101]": {"hops_in_a_repeat": 5, "repeat_A": {"[-101]": 6.78, "[1-21]": 7.04}, "highest_hop": 4, "migration_barrier_eV": {"r²SCAN+rVV10": 0.32, "rev-vdW-DF2": 0.24, "RPBE+D4": 0.26}}, "lowest_route_along_[1-21]": {"hops_in_a_repeat": 5, "repeat_A": {"[-101]": 6.78, "[1-21]": 7.04}, "highest_hop": 4, "migration_barrier_eV": {"r²SCAN+rVV10": 0.32, "rev-vdW-DF2": 0.24, "RPBE+D4": 0.26}}}], "result": {"in the perfect crystal": {"carried_in_r²SCAN+rVV10_by": "F in place of Ir, with one Ir vacancy", "activation_energy_eV": {"r²SCAN+rVV10": 3.14, "rev-vdW-DF2": 3.04, "RPBE+D4": 3.84}}, "along [-101]": {"carried_in_r²SCAN+rVV10_by": "F as an interstitial", "activation_energy_eV": {"r²SCAN+rVV10": 0.32, "rev-vdW-DF2": 0.24, "RPBE+D4": 0.26}}, "along [1-21]": {"carried_in_r²SCAN+rVV10_by": "F as an interstitial", "activation_energy_eV": {"r²SCAN+rVV10": 0.32, "rev-vdW-DF2": 0.24, "RPBE+D4": 0.26}}, "segregation_energy_eV_negative_if_bound": {"r²SCAN+rVV10": -3.66, "rev-vdW-DF2": -3.4, "RPBE+D4": -3.98}, "easiest_top_over_the_lowest_state_in_the_perfect_crystal_eV": {"r²SCAN+rVV10": -3.33, "rev-vdW-DF2": -3.16, "RPBE+D4": -3.72}, "easiest_direction_less_the_perfect_crystal_eV": {"r²SCAN+rVV10": -2.82, "rev-vdW-DF2": -2.8, "RPBE+D4": -3.58}, "agreement": "The methods agree on the sign. In r²SCAN+rVV10, rev-vdW-DF2 and RPBE+D4 the activation energy is lower along the interface. They span 0.78 eV, or 22% of the largest.", "with_the_segregation_energy_counted": {"about": "That difference plus the segregation energy is the change in the activation energy of the flux of F, while it's dilute and in equilibrium with the perfect crystal. A strongly bound one soon fills its sites, and then gains less.", "easiest_direction_less_the_perfect_crystal_eV": {"r²SCAN+rVV10": -6.48, "rev-vdW-DF2": -6.21, "RPBE+D4": -7.56}, "agreement": "The methods agree on the sign. In r²SCAN+rVV10, rev-vdW-DF2 and RPBE+D4 that flux has a lower activation energy along the interface. They span 1.35 eV, or 18% of the largest."}, "log10_rates": {"about": "The common logarithm of (kT/h) exp(−E/kT), per second, with that activation energy as E. The prefactor is assumed, and entropies and correlation are left out, so it may be off by a few powers of ten.", "at_100_C": {"easiest direction": {"r²SCAN+rVV10": 8.6, "rev-vdW-DF2": 9.6, "RPBE+D4": 9.4, "spread": 1.0}, "perfect crystal": {"r²SCAN+rVV10": -29.5, "rev-vdW-DF2": -28.2, "RPBE+D4": -39.0, "spread": 10.8}}, "at_400_C": {"easiest direction": {"r²SCAN+rVV10": 10.8, "rev-vdW-DF2": 11.4, "RPBE+D4": 11.2, "spread": 0.6}, "perfect crystal": {"r²SCAN+rVV10": -10.4, "rev-vdW-DF2": -9.6, "RPBE+D4": -15.6, "spread": 6.0}}}}, "structures": {"of": "F as an interstitial, at the interface, relaxed in r²SCAN+rVV10", "cell_A": [[9.4881, 2.3477, 0.0], [-6.7772, 7.0431, 0.0], [0.0, 0.0, 21.2201]], "interface_at_z_A": 10.61, "symbols": "Ir Ir Ir Ir Ir Ir Ir Ir Ir Ir Ir Ir Ir C C C C C C C C C C C C C C C C C C C C C C C C C C C C C C C C Ir Ir Ir Ir Ir Ir Ir Ir Ir Ir Ir Ir Ir Ir Ir Ir Ir Ir Ir Ir Ir Ir Ir Ir Ir Ir Ir Ir Ir Ir Ir Ir Ir Ir Ir Ir Ir Ir Ir Ir Ir Ir Ir Ir Ir Ir Ir Ir Ir Ir Ir Ir Ir Ir Ir Ir Ir Ir Ir Ir Ir Ir Ir Ir Ir C C C C C C C C C C C C C C C C C C C C C C C C C C C C C C C C F", "lowest_form_A": [[2.71, 9.38, 19.13], [-1.36, 2.33, 19.13], [-2.71, 4.68, 19.13], [-4.07, 7.03, 19.13], [1.35, 2.34, 19.13], [0.0, 4.69, 19.13], [-1.36, 7.03, 19.13], [4.06, 2.34, 19.13], [2.71, 4.69, 19.13], [1.36, 7.03, 19.13], [6.78, 2.33, 19.13], [5.42, 4.68, 19.13], [4.07, 7.03, 19.13], [-4.4, 7.62, 15.68], [3.39, 1.55, 15.66], [-2.71, 5.86, 15.68], [-1.7, 6.84, 15.68], [-2.03, 8.21, 15.66], [5.76, 2.14, 15.66], [-1.02, 4.1, 15.68], [-0.0, 5.08, 15.68], [-0.34, 6.44, 15.68], [0.68, 7.42, 15.68], [0.34, 8.79, 15.68], [8.13, 2.73, 15.68], [0.68, 2.34, 15.68], [1.7, 3.31, 15.66], [1.36, 4.68, 15.66], [2.37, 5.66, 15.66], [2.03, 7.03, 15.68], [3.05, 8.01, 15.68], [2.71, 9.38, 15.7], [1.02, 0.97, 15.68], [3.05, 2.92, 15.64], [4.07, 3.9, 15.63], [3.73, 5.27, 15.64], [4.74, 6.25, 15.66], [4.4, 7.62, 15.68], [-4.07, 6.25, 15.68], [5.42, 3.51, 15.64], [6.44, 4.49, 15.66], [6.1, 5.86, 15.66], [-2.37, 4.49, 15.68], [7.79, 4.1, 15.68], [-0.68, 2.73, 15.68], [-5.42, 6.25, 0.08], [-0.0, 1.55, 0.07], [-1.36, 3.9, 0.08], [-2.71, 6.25, 0.07], [2.71, 1.56, 0.08], [1.35, 3.9, 0.07], [-0.0, 6.25, 0.07], [5.42, 1.55, 0.07], [4.06, 3.9, 0.08], [2.71, 6.25, 0.08], [1.36, 8.6, 0.08], [6.78, 3.9, 0.07], [5.42, 6.25, 0.08], [-4.07, 5.47, 2.27], [1.36, 0.77, 2.27], [-0.01, 3.12, 2.27], [-1.36, 5.47, 2.27], [-2.71, 7.81, 2.27], [2.71, 3.12, 2.27], [1.35, 5.47, 2.27], [-0.0, 7.81, 2.27], [5.42, 3.12, 2.27], [4.06, 5.47, 2.28], [2.71, 7.81, 2.28], [8.13, 3.11, 2.27], [-2.72, 3.12, 2.27], [-2.71, 4.67, 4.5], [-4.08, 7.03, 4.5], [1.34, 2.34, 4.49], [-0.0, 4.67, 4.5], [-1.36, 7.03, 4.49], [4.06, 2.34, 4.49], [2.71, 4.68, 4.5], [1.36, 7.03, 4.5], [6.78, 2.34, 4.5], [5.42, 4.68, 4.5], [4.06, 7.03, 4.5], [2.71, 9.38, 4.49], [-1.36, 2.33, 4.49], [-1.36, 3.92, 6.72], [-2.71, 6.24, 6.67], [2.72, 1.54, 6.72], [1.35, 3.9, 6.69], [-0.0, 6.24, 6.68], [5.42, 1.55, 6.68], [4.06, 3.9, 6.69], [2.71, 6.24, 6.69], [1.34, 8.58, 6.72], [6.77, 3.9, 6.69], [5.42, 6.24, 6.69], [-5.42, 6.24, 6.69], [-0.0, 1.55, 6.68], [0.0, 3.1, 8.86], [-1.36, 5.39, 8.84], [-2.78, 7.84, 8.83], [2.7, 3.12, 8.86], [1.37, 5.46, 8.86], [0.06, 7.85, 8.83], [5.42, 3.14, 8.86], [4.06, 5.46, 8.87], [2.72, 7.82, 8.86], [8.14, 3.13, 8.86], [-2.72, 3.1, 8.87], [-4.09, 5.44, 8.86], [1.34, 0.77, 8.86], [-4.39, 7.61, 12.44], [-3.04, 7.22, 12.51], [-2.7, 5.85, 12.5], [-1.34, 5.46, 12.52], [-2.02, 8.2, 12.54], [-0.67, 7.81, 12.57], [-1.01, 4.09, 12.44], [0.35, 3.7, 12.41], [-0.33, 6.44, 12.56], [1.02, 6.05, 12.46], [0.35, 8.79, 12.49], [1.7, 8.4, 12.45], [0.69, 2.33, 12.4], [2.04, 1.94, 12.41], [1.36, 4.68, 12.41], [2.72, 4.29, 12.37], [2.04, 7.03, 12.43], [3.4, 6.64, 12.39], [2.72, 9.37, 12.42], [-5.41, 6.64, 12.42], [3.06, 2.92, 12.4], [4.42, 2.53, 12.44], [3.74, 5.27, 12.36], [5.09, 4.88, 12.37], [4.42, 7.62, 12.4], [-3.72, 4.88, 12.42], [5.43, 3.5, 12.4], [6.79, 3.11, 12.43], [6.11, 5.85, 12.39], [-2.02, 3.11, 12.4], [7.8, 4.09, 12.4], [-0.33, 1.35, 12.41], [-1.42, 7.0, 10.33]], "top_of_the_easiest_route_A": [[2.71, 9.38, 19.13], [-1.36, 2.33, 19.13], [-2.71, 4.68, 19.13], [-4.07, 7.03, 19.13], [1.35, 2.34, 19.13], [0.0, 4.69, 19.13], [-1.36, 7.03, 19.13], [4.06, 2.34, 19.13], [2.71, 4.69, 19.13], [1.36, 7.03, 19.13], [6.78, 2.33, 19.13], [5.42, 4.68, 19.13], [4.07, 7.03, 19.13], [-4.4, 7.62, 15.68], [3.39, 1.55, 15.66], [-2.71, 5.86, 15.68], [-1.7, 6.84, 15.68], [-2.03, 8.21, 15.66], [5.76, 2.14, 15.66], [-1.02, 4.1, 15.68], [0.0, 5.08, 15.68], [-0.34, 6.44, 15.68], [0.68, 7.42, 15.68], [0.34, 8.79, 15.68], [8.13, 2.73, 15.68], [0.68, 2.34, 15.68], [1.7, 3.31, 15.66], [1.36, 4.68, 15.66], [2.37, 5.66, 15.66], [2.03, 7.03, 15.68], [3.05, 8.01, 15.68], [2.71, 9.38, 15.7], [1.02, 0.97, 15.68], [3.05, 2.92, 15.64], [4.07, 3.9, 15.63], [3.73, 5.27, 15.64], [4.74, 6.25, 15.66], [4.4, 7.62, 15.68], [-4.07, 6.25, 15.68], [5.42, 3.51, 15.64], [6.44, 4.49, 15.66], [6.1, 5.86, 15.66], [-2.37, 4.49, 15.68], [7.79, 4.1, 15.68], [-0.68, 2.73, 15.68], [-5.42, 6.25, 0.07], [0.0, 1.55, 0.07], [-1.36, 3.9, 0.07], [-2.71, 6.25, 0.07], [2.71, 1.55, 0.08], [1.36, 3.9, 0.07], [0.0, 6.25, 0.07], [5.42, 1.56, 0.07], [4.07, 3.9, 0.07], [2.71, 6.25, 0.07], [1.36, 8.6, 0.07], [6.78, 3.9, 0.07], [5.42, 6.25, 0.07], [-4.06, 5.47, 2.26], [1.36, 0.77, 2.26], [0.0, 3.12, 2.26], [-1.35, 5.47, 2.27], [-2.71, 7.81, 2.27], [2.71, 3.12, 2.26], [1.36, 5.47, 2.27], [0.0, 7.81, 2.27], [5.42, 3.12, 2.27], [4.07, 5.47, 2.27], [2.71, 7.81, 2.27], [8.13, 3.12, 2.26], [-2.71, 3.12, 2.27], [-2.71, 4.68, 4.49], [-4.06, 7.03, 4.48], [1.36, 2.33, 4.49], [0.0, 4.68, 4.48], [-1.35, 7.03, 4.48], [4.07, 2.34, 4.48], [2.72, 4.68, 4.49], [1.37, 7.04, 4.48], [6.78, 2.34, 4.49], [5.43, 4.68, 4.49], [4.07, 7.03, 4.49], [2.73, 9.39, 4.47], [-1.35, 2.34, 4.49], [-1.35, 3.9, 6.69], [-2.71, 6.24, 6.68], [2.71, 1.55, 6.68], [1.36, 3.89, 6.68], [0.01, 6.24, 6.66], [5.42, 1.55, 6.68], [4.07, 3.9, 6.68], [2.72, 6.24, 6.68], [1.36, 8.59, 6.69], [6.78, 3.9, 6.69], [5.42, 6.24, 6.69], [-5.42, 6.25, 6.67], [0.0, 1.54, 6.68], [0.0, 3.11, 8.86], [-1.36, 5.42, 8.82], [-2.75, 7.82, 8.82], [2.71, 3.11, 8.86], [1.38, 5.44, 8.83], [0.01, 7.82, 8.77], [5.41, 3.13, 8.85], [4.07, 5.46, 8.86], [2.72, 7.81, 8.84], [8.14, 3.12, 8.85], [-2.71, 3.11, 8.86], [-4.07, 5.46, 8.86], [1.35, 0.76, 8.85], [-4.4, 7.61, 12.42], [-3.04, 7.22, 12.5], [-2.7, 5.85, 12.5], [-1.35, 5.46, 12.57], [-2.02, 8.2, 12.59], [-0.67, 7.81, 12.71], [-1.01, 4.09, 12.47], [0.34, 3.7, 12.44], [-0.33, 6.43, 12.7], [1.02, 6.04, 12.58], [0.34, 8.79, 12.61], [1.7, 8.39, 12.53], [0.68, 2.33, 12.4], [2.04, 1.94, 12.4], [1.36, 4.68, 12.46], [2.72, 4.29, 12.39], [2.04, 7.02, 12.51], [3.39, 6.64, 12.41], [2.72, 9.37, 12.44], [-5.42, 6.63, 12.41], [3.06, 2.92, 12.4], [4.41, 2.52, 12.47], [3.73, 5.26, 12.38], [5.09, 4.87, 12.37], [4.41, 7.61, 12.4], [-3.72, 4.88, 12.4], [5.43, 3.5, 12.44], [6.78, 3.11, 12.49], [6.11, 5.85, 12.38], [-2.03, 3.11, 12.4], [7.8, 4.09, 12.42], [-0.33, 1.35, 12.42], [-0.43, 7.24, 10.56]]}, "run_times": ["r²SCAN+rVV10 stresses of the perfect crystal, for its lattice, in the DFT code (1 atoms): 8 s on 16 vCPUs (AMD EPYC).", "search for forms and paths on the learned potential PET-MAD, 20 runs (107 to 143 atoms): 2 to 975 s each on 8 vCPUs (AMD EPYC, Intel Xeon).", "search for forms and paths on the learned potential PET-MAD, 2 runs (141 to 143 atoms): 1,490 to 7,869 s each on 16 vCPUs (AMD EPYC).", "force constants on the learned potential PET-MAD, from which DFT's optimiser starts, 7 runs (142 to 143 atoms): 83 to 116 s each on 8 vCPUs (AMD EPYC, Intel Xeon).", "r²SCAN+rVV10 relaxations of forms, paths and saddles in the DFT code, 10 runs (142 to 143 atoms): 12 to 221 s each on one H100.", "r²SCAN+rVV10 single point, with a search for lower electronic states, in the DFT code, 14 runs (107 to 143 atoms): 41 to 61 s each on one H100.", "rev-vdW-DF2 stresses of the perfect crystal, for its lattice, in the DFT code (1 atoms): 9 s on 16 vCPUs (AMD EPYC).", "rev-vdW-DF2 single point, with a search for lower electronic states, in the DFT code, 10 runs (107 to 143 atoms): 22 to 32 s each on one H100.", "RPBE+D4 stresses of the perfect crystal, for its lattice, in the DFT code (1 atoms): 8 s on 16 vCPUs (AMD EPYC).", "RPBE+D4 single point, with a search for lower electronic states, in the DFT code, 10 runs (107 to 143 atoms): 23 to 30 s each on one H100.", "r²SCAN+rVV10 single point, with a search for lower electronic states, in the DFT code, 2 runs (108 to 142 atoms): 38 to 41 s each on one H200.", "rev-vdW-DF2 single point, with a search for lower electronic states, in the DFT code, 2 runs (108 to 142 atoms): 216 to 402 s each on 16 vCPUs (Intel Xeon).", "RPBE+D4 single point, with a search for lower electronic states, in the DFT code, 2 runs (108 to 142 atoms): 185 to 489 s each on 16 vCPUs (Intel Xeon).", "r²SCAN+rVV10 relaxations of forms, paths and saddles in the DFT code, 12 runs (107 to 109 atoms): 184 to 6,575 s each on 8 vCPUs (AMD EPYC 9755)."]}